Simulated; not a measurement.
{"property": "hyperfine couplings of a paramagnetic defect, as ESR and ENDOR would see them", "host": "bixbyite In₂O₃", "formula": "In2O3", "defect": "Mg on a site of In next to Zn on a site of In", "symbol": "Mg_In–Zn_In", "charge": -1, "spin_S": "1/2", "lies_on": "site 1 of In's 2 kinds (6 O at a mean 2.18 Å in the crystal) and site 2 of In's 2 kinds (6 O at a mean 2.19 Å in the crystal)", "method": "Every coupling is calculated by DFT, and not measured, in the plane-wave PAW program VASP 6.6.1 (a patched build), with the tensors as in Szász, Hornos, Marsman and Gali (Phys. Rev. B 88, 075202). Each is under its method's name: the screened hybrid HSE06; DD-PBE0, an unscreened hybrid with a share of 1/ε∞ = 0.232 of exact exchange (with ε∞ from r²SCAN in our DFT code); the meta-GGA r²SCAN; or the GGA PBEsol. With less exact exchange a trapped carrier tends to spread further. The cell has 160 sites, on r²SCAN's lattice from our DFT code, with the Γ point alone, a cutoff of 405 eV and the PAW files In_d, Mg_pv, O and Zn_GW. The starting structure and the spin came from an earlier search over sites, shapes and spins, in r²SCAN and HSE06 in our DFT code. HSE06 relaxed it at that spin, aiming at forces under 0.05 eV/Å. Each method was then made self-consistent at that one structure and spin, from HSE06's orbitals. The contact term includes VASP's perturbative term for the core's polarisation at O, which VASP finds with a GGA's potential in every method. It leaves out the frozen core's polarisation at In, Mg and Zn. The calculation is scalar-relativistic, with no spin–orbit coupling, and so has no g shift and no orbital term. It has no vibrations either. Nuclear spins, moments and abundances are from EasySpin's table, after Stone (IAEA INDC(NDS)-0658 and 0650). For Zn the quadrupole moment is from Stone's later table (INDC(NDS)-0833).", "lab_check": "For nuclei other than transition-metal guests' own, the method passed its check against 73 measured couplings of 45 centres: HSE06's median error in a coupling's size was 7%, with 65 within 30%. DD-PBE0's was 7%, r²SCAN's 10% and PBEsol's 19%. HSE06's median error in 16 measured quadrupole couplings' sizes was 8%, and 58 of 71 centres had the point group of their source's model. Signs weren't checked, and many of the measured values were read from abstracts or from others' tables. Another 8 measured centres have no finished calculation.", "known_error": "In tests in HSE06 on a few centres, the largest coupling of the atom with the most spin changed by up to 7% in a cell twice as large (5 centres, in SiC, AlN, Si₃N₄ and HfO₂), by up to 3% with a higher cutoff and finer grids (9 centres), and by under 1% when relaxed further (10). In the first two of those tests, weaker couplings changed by up to 11% and 6%. All of those were at the Γ point. For five more centres in smaller cells of InGaZnO₄, In₂O₃ and ZnO, three of them at a mean-value point, the higher cutoff and finer grids changed none by over 4%. In narrower gaps the spin reaches further, and the errors are larger: for Se⁺ in Si, in PBEsol, 512 sites on a mesh changed the nearest Si's coupling by about 20%, and a weaker one by over a factor of two. Each PAW file was tested on a few small radicals or free ions, against all-electron X2C in PySCF in the same functional, with the coupling's operator by our own code. Each isotope below has VASP's error in a for the worst test with s-like spin, and for the worst with pure p or d spin, whose a comes from polarisation alone, where there was such a test. Those errors are percentages of the all-electron HSE06 value, and a positive one lies on the side away from zero. With p or d spin, much of r²SCAN's and PBEsol's difference from HSE06 in a is this error in the core's treatment, so b and the atoms' spins compare the functionals more fairly. The field gradients weren't tested in that way. Quadrupole couplings of B, Zn, Ga, Ge and In may be somewhat off. Searching 61 defects again, with three times the random moves, found a lower state at 7 of their 183 stable charges (4%).", "definitions": "Couplings are for H = S·A·I, with the state's whole spin S, and include the sign of the isotope's magnetic moment. The isotropic part a is the contact term. The axial part b is half of the dipolar principal value of largest size, so an axial tensor has a + 2b along its axis and a − b across it. At g = 2, 28.0 MHz splits a line by 1 mT. Vzz is the electric field gradient's principal value of largest size, and η is |Vxx − Vyy|/|Vzz|. In the methods other than HSE06, b and Vzz are from the principal values whose axes lie nearest to HSE06's. An atom's spin is the net spin, in electrons, of all the space that is nearer to it than to any other atom, so a vacancy's is shared among its neighbours. The parts by angular momentum are those within its PAW sphere, which misses much of a diffuse orbital and can take in some of a neighbour's. Places are in Å from the defect's middle. They and the axes are in the Cartesian frame of the primitive cell below. A small v is a vacancy.", "notes": ["In the search this charge was never the lowest, at any Fermi level in the gap, so it would be seen only out of equilibrium, as after light or irradiation."], "structure_in_HSE06": {"in_words": "One Mg lies on a 6-fold site of In, with 6 O at 2.10 to 2.18 Å. One Zn lies on a 6-fold site of In, with 5 O at 2.01 to 2.24 Å. Those two atoms are 3.48 Å apart.", "atoms_as_element_x_y_z_spin": ["Mg 0.05 1.30 1.16 0.00", "Zn -0.05 -1.30 -1.16 0.00", "O -0.88 -2.41 -2.61 0.00", "O 1.07 -0.16 -2.48 0.02", "O -1.30 2.60 2.10 0.00", "O -1.13 0.27 -0.27 0.04", "O -0.83 -0.14 2.50 0.00", "O 1.44 2.22 2.54 0.01", "O 1.66 0.06 0.37 0.86", "O 1.06 2.67 -0.21 0.00", "O -1.33 -2.50 0.16 0.00", "O 1.44 -2.74 -0.29 0.02"]}, "spin_on_all_atoms_by_element": {"HSE06": {"In": -0.02, "Mg": -0.01, "O": 1.02, "Zn": 0.0}, "DD-PBE0": {"In": -0.02, "Mg": -0.01, "O": 1.02, "Zn": 0.0}, "r²SCAN": {"In": -0.02, "Mg": -0.01, "O": 1.02, "Zn": 0.01}, "PBEsol": {"In": -0.01, "Mg": 0.0, "O": 1.0, "Zn": 0.02}}, "isotopes": {"⁶⁷Zn": {"I": "5/2", "γ/2π_MHz/T": 2.669, "Q_barn": 0.122, "natural_abundance_percent": 4.1, "tests_on_radicals": {"with s-like spin": {"all_electron_a_in_HSE06_MHz": 577, "VASP's_error_percent": {"HSE06": -2, "r²SCAN": -1, "PBEsol": 0}}, "VASP's_error_in_b_in_HSE06_percent": 3}}, "²⁵Mg": {"I": "5/2", "γ/2π_MHz/T": -2.608, "Q_barn": 0.199, "natural_abundance_percent": 10.0, "tests_on_radicals": {"with s-like spin": {"all_electron_a_in_HSE06_MHz": -177, "VASP's_error_percent": {"HSE06": 0, "r²SCAN": -6, "PBEsol": 0}}, "VASP's_error_in_b_in_HSE06_percent": 1}}, "¹⁷O": {"I": "5/2", "γ/2π_MHz/T": -5.774, "Q_barn": -0.0256, "natural_abundance_percent": 0.038, "tests_on_radicals": {"with s-like spin": {"all_electron_a_in_HSE06_MHz": -275, "VASP's_error_percent": {"HSE06": 3, "r²SCAN": 15, "PBEsol": 6}}, "with pure p spin": {"all_electron_a_in_HSE06_MHz": -58.8, "VASP's_error_percent": {"HSE06": 5, "r²SCAN": 69, "PBEsol": 19}}, "VASP's_error_in_b_in_HSE06_percent": 2}}, "¹¹⁵In": {"I": "9/2", "γ/2π_MHz/T": 9.386, "Q_barn": 0.77, "natural_abundance_percent": 95.71, "tests_on_radicals": {"with s-like spin": {"all_electron_a_in_HSE06_MHz": 3007, "VASP's_error_percent": {"HSE06": -3, "r²SCAN": 0, "PBEsol": 1}}, "with pure p spin": {"all_electron_a_in_HSE06_MHz": -489, "VASP's_error_percent": {"HSE06": -3, "r²SCAN": 2, "PBEsol": -2}}, "VASP's_error_in_b_in_HSE06_percent": 0}}}, "about_the_shells": "No symmetry was imposed on the runs. The approximate point group has those of the crystal's operations that keep the nearby atoms within 0.07 Å (0.2 Å in a flexible network, if its bonds match), and the main spins and their couplings within 15%, in HSE06 or on a mesh if one was run. Spins and tensors are averaged over it, since the supercell and its k-point often have less symmetry than the defect. Where they split like nuclei by more than that, the group found is too low. A shell is the nuclei of one element that lie about as far from the defect's middle and whose principal values match within about 5% of the largest, by symmetry or by chance. Its values are their mean, and its place, neighbours and axis are those of one of them. Only the defect's own atoms, those with the most spin and the most strongly coupled are given, and none that lies nearly as close to the defect's image in the next cell. The values are for one frozen structure, whose spin can be gathered on fewer atoms than ESR finds. A real centre that hops or tunnels between like distortions shows their average, and one on another of the host's sites may differ.", "approximate_point_group": "C1", "shells": [{"nucleus": "⁶⁷Zn", "count": 1, "role": "the defect's own", "place_Å": "-0.05 -1.30 -1.16", "from_the_nearest_atom_with_the_most_spin_Å": 2.67, "neighbours": "5 O at 2.01 to 2.24 Å", "spin_on_each_atom": {"HSE06": 0.001, "DD-PBE0": 0.002, "r²SCAN": 0.007, "PBEsol": 0.017}, "spin_in_its_sphere_in_HSE06": {"s": -0.004, "p": -0.004, "d": 0.01}, "isotropic_a_MHz": {"HSE06": -16.9, "DD-PBE0": -16.9, "r²SCAN": -18.3, "PBEsol": -12.5}, "axial_b_MHz": {"HSE06": 1.08, "DD-PBE0": 1.12, "r²SCAN": 1.8, "PBEsol": 2.57}, "principal_values_in_HSE06_MHz": [-18.3, -17.6, -14.7], "axis_of_b_in_HSE06": "0.65 0.41 0.64", "quadrupole_coupling_eQVzz/h_MHz": {"HSE06": 14.0, "DD-PBE0": 14.1, "r²SCAN": 14.1, "PBEsol": 13.9}, "η_in_HSE06": 0.22}, {"nucleus": "²⁵Mg", "count": 1, "role": "the defect's own", "place_Å": "0.05 1.30 1.16", "from_the_nearest_atom_with_the_most_spin_Å": 2.18, "neighbours": "6 O at 2.10 to 2.18 Å", "spin_on_each_atom": {"HSE06": -0.005, "DD-PBE0": -0.005, "r²SCAN": -0.005, "PBEsol": -0.004}, "spin_in_its_sphere_in_HSE06": {"s": -0.001, "p": -0.001}, "isotropic_a_MHz": {"HSE06": 2.04, "DD-PBE0": 2.02, "r²SCAN": 1.98, "PBEsol": 1.96}, "axial_b_MHz": {"HSE06": -0.25, "DD-PBE0": -0.25, "r²SCAN": -0.19, "PBEsol": -0.18}, "principal_values_in_HSE06_MHz": [2.3, 2.29, 1.55], "axis_of_b_in_HSE06": "0.74 -0.55 -0.38", "quadrupole_coupling_eQVzz/h_MHz": {"HSE06": 5.79, "DD-PBE0": 5.75, "r²SCAN": 5.36, "PBEsol": 5.27}, "η_in_HSE06": 0.33}, {"nucleus": "¹⁷O", "count": 1, "role": "the one with the most spin in HSE06", "place_Å": "1.66 0.06 0.37", "neighbours": "2 In at 2.17 to 2.26 Å and 1 Mg at 2.18 Å", "spin_on_each_atom": {"HSE06": 0.861, "DD-PBE0": 0.854, "r²SCAN": 0.769, "PBEsol": 0.625}, "spin_in_its_sphere_in_HSE06": {"s": 0.012, "p": 0.688}, "isotropic_a_MHz": {"HSE06": -47.3, "DD-PBE0": -45.9, "r²SCAN": -93.2, "PBEsol": -25.3}, "core's_part_of_a_in_HSE06_MHz": 109, "axial_b_MHz": {"HSE06": -127, "DD-PBE0": -126, "r²SCAN": -115, "PBEsol": -91.1}, "principal_values_in_HSE06_MHz": [-300, 80.1, 78.3], "axis_of_b_in_HSE06": "0.65 0.48 0.58", "quadrupole_coupling_eQVzz/h_MHz": {"HSE06": -14.1, "DD-PBE0": -14.0, "r²SCAN": -12.3, "PBEsol": -8.98}, "η_in_HSE06": 0.16}, {"nucleus": "¹¹⁵In", "count": 1, "place_Å": "2.66 -1.70 1.16", "from_the_nearest_atom_with_the_most_spin_Å": 2.17, "neighbours": "6 O at 2.15 to 2.20 Å", "spin_on_each_atom": {"HSE06": -0.008, "DD-PBE0": -0.008, "r²SCAN": -0.009, "PBEsol": -0.007}, "spin_in_its_sphere_in_HSE06": {"s": -0.005, "p": -0.007, "d": -0.001}, "isotropic_a_MHz": {"HSE06": -113, "DD-PBE0": -112, "r²SCAN": -116, "PBEsol": -118}, "axial_b_MHz": {"HSE06": -2.9, "DD-PBE0": -2.87, "r²SCAN": -3.12, "PBEsol": -2.47}, "principal_values_in_HSE06_MHz": [-119, -112, -109], "axis_of_b_in_HSE06": "-0.21 0.96 -0.19", "quadrupole_coupling_eQVzz/h_MHz": {"HSE06": -125, "DD-PBE0": -124, "r²SCAN": -113, "PBEsol": -107}, "η_in_HSE06": 0.39}, {"nucleus": "¹¹⁵In", "count": 1, "place_Å": "2.27 1.30 -1.41", "from_the_nearest_atom_with_the_most_spin_Å": 2.26, "neighbours": "6 O at 2.14 to 2.26 Å", "spin_on_each_atom": {"HSE06": -0.005, "DD-PBE0": -0.005, "r²SCAN": -0.006, "PBEsol": -0.005}, "spin_in_its_sphere_in_HSE06": {"s": -0.003, "p": -0.005, "d": -0.001}, "isotropic_a_MHz": {"HSE06": -58.3, "DD-PBE0": -57.3, "r²SCAN": -57.9, "PBEsol": -64.4}, "axial_b_MHz": {"HSE06": -2.51, "DD-PBE0": -2.47, "r²SCAN": -2.57, "PBEsol": -2.19}, "principal_values_in_HSE06_MHz": [-63.3, -56.7, -54.9], "axis_of_b_in_HSE06": "0.20 0.73 -0.66", "quadrupole_coupling_eQVzz/h_MHz": {"HSE06": 171, "DD-PBE0": 170, "r²SCAN": 153, "PBEsol": 139}, "η_in_HSE06": 0.75}, {"nucleus": "¹⁷O", "count": 1, "place_Å": "3.74 -0.09 2.09", "from_the_nearest_atom_with_the_most_spin_Å": 2.71, "neighbours": "4 In at 2.15 to 2.25 Å", "spin_on_each_atom": {"HSE06": 0.05, "DD-PBE0": 0.051, "r²SCAN": 0.07, "PBEsol": 0.091}, "spin_in_its_sphere_in_HSE06": {"s": 0.001, "p": 0.047}, "isotropic_a_MHz": {"HSE06": -8.14, "DD-PBE0": -7.83, "r²SCAN": -11.2, "PBEsol": -4.36}, "core's_part_of_a_in_HSE06_MHz": 7.77, "axial_b_MHz": {"HSE06": -9.32, "DD-PBE0": -9.62, "r²SCAN": -12.5, "PBEsol": -15.0}, "principal_values_in_HSE06_MHz": [-26.8, 1.37, 0.99], "axis_of_b_in_HSE06": "0.75 -0.14 0.65", "quadrupole_coupling_eQVzz/h_MHz": {"HSE06": -1.08, "DD-PBE0": -1.07, "r²SCAN": -0.93, "PBEsol": -0.99}, "η_in_HSE06": 0.75}, {"nucleus": "¹¹⁵In", "count": 1, "place_Å": "5.19 -1.28 3.34", "from_the_nearest_atom_with_the_most_spin_Å": 4.8, "neighbours": "6 O at 2.13 to 2.25 Å", "spin_on_each_atom": {"HSE06": 0.0, "DD-PBE0": 0.0, "r²SCAN": 0.001, "PBEsol": 0.002}, "spin_in_its_sphere_in_HSE06": {"s": -0.001, "d": 0.001}, "isotropic_a_MHz": {"HSE06": -22.1, "DD-PBE0": -22.1, "r²SCAN": -33.0, "PBEsol": -37.6}, "axial_b_MHz": {"HSE06": 1.22, "DD-PBE0": 1.29, "r²SCAN": 1.7, "PBEsol": 2.35}, "principal_values_in_HSE06_MHz": [-23.4, -23.3, -19.7], "axis_of_b_in_HSE06": "0.60 -0.52 0.61", "quadrupole_coupling_eQVzz/h_MHz": {"HSE06": 103, "DD-PBE0": 103, "r²SCAN": 98.1, "PBEsol": 98.3}, "η_in_HSE06": 0.91}, {"nucleus": "¹⁷O", "count": 1, "place_Å": "-1.13 0.27 -0.27", "from_the_nearest_atom_with_the_most_spin_Å": 2.87, "neighbours": "1 Zn at 2.10 Å, 1 Mg at 2.12 Å and 2 In at 2.14 to 2.20 Å", "spin_on_each_atom": {"HSE06": 0.038, "DD-PBE0": 0.039, "r²SCAN": 0.052, "PBEsol": 0.063}, "spin_in_its_sphere_in_HSE06": {"s": 0.001, "p": 0.035}, "isotropic_a_MHz": {"HSE06": -6.66, "DD-PBE0": -6.44, "r²SCAN": -8.42, "PBEsol": -2.6}, "core's_part_of_a_in_HSE06_MHz": 5.6, "axial_b_MHz": {"HSE06": -6.71, "DD-PBE0": -6.89, "r²SCAN": -8.9, "PBEsol": -9.93}, "principal_values_in_HSE06_MHz": [-20.1, 0.11, -0.02], "axis_of_b_in_HSE06": "0.97 -0.24 -0.03", "quadrupole_coupling_eQVzz/h_MHz": {"HSE06": -2.53, "DD-PBE0": -2.54, "r²SCAN": -2.63, "PBEsol": -2.6}, "η_in_HSE06": 0.65}], "agreement_between_methods": {"about": "Each is against HSE06. The overlap is 1 − Σ|s − s′|/Σ(|s| + |s′|) over all atoms, and is 1 where their spins are the same. The counts and the mean are over the shells above that have a principal value of 5 MHz or more in HSE06, and the mean is of the changes' sizes, in the principal value whose axis lies nearest to that of HSE06's largest. DD-PBE0 has nearly HSE06's share of exact exchange in this host, so their agreement is little test.", "DD-PBE0": {"overlap_of_the_atoms'_spins": 0.99, "shells_with_the_same_sign_of_a": "7 of 7", "same_strongest_shell": true, "mean_change_in_the_largest_principal_value_percent": 1}, "r²SCAN": {"overlap_of_the_atoms'_spins": 0.91, "shells_with_the_same_sign_of_a": "7 of 7", "same_strongest_shell": true, "mean_change_in_the_largest_principal_value_percent": 20}, "PBEsol": {"overlap_of_the_atoms'_spins": 0.77, "shells_with_the_same_sign_of_a": "7 of 7", "same_strongest_shell": true, "mean_change_in_the_largest_principal_value_percent": 24}}, "host_crystal": {"space_group": "Ia-3", "primitive_cell_Å": ["5.0785 5.0785 5.0785", "5.0785 -5.0785 -5.0785", "-5.0785 5.0785 -5.0785"], "supercell_matrix": [[-1, 1, 0], [-1, -1, -2], [-1, -2, -1]], "nearest_image_Å": 14.4}, "run_times": ["a rough start in PBEsol or PBEsol+U, an HSE06 relaxation, and the couplings in HSE06 and then in the three other methods, in VASP (160 atoms): 5,165 s on 32 vCPUs (Intel Xeon)."]}